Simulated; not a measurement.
{"formula": "TiGeSe4", "space_group": "Cmc2_1", "property": "refractive index and optical absorption", "method": {"name": "r²SCAN+rVV10 by independent particles, moved to HSE06's gap, without excitons, local fields, phonons or spin–orbit coupling", "program": "dft", "known_error": "In our tests on 54 crystals with direct gaps over 1.2 eV, it missed the refractive index measured below the gap by 3% on average, while Abbe numbers were about a quarter too high, and absorption near the edge was often only half the measured."}, "notes": ["Coordinates of k are in the reciprocal axes of the conventional cell."], "caution": "Some of these results are doubtful; see the notes after them.", "structure": {"cell": {"a": 3.61, "b": 14.987, "c": 10.16}, "sites": [["Ti", "4a", 0, 0.1541, 0], ["Ge", "4a", 0, 0.2756, 0.1943], ["Se", "4a", 0, 0.1175, 0.7303], ["Se", "4a", 0, 0.2277, 0.4255], ["Se", "4a", 0, 0.3993, 0.6758], ["Se", "4a", 0, 0.4727, 0.4744]], "relaxed_in": "r²SCAN+rVV10", "starting_structure": "a calculated one from the Alexandria database"}, "values": {"refractive_index_at_long_wavelengths": 3.25, "electronic_permittivity": 10.6, "refractive_index_at_589_nm": 3.61, "refractive_index_at_589_nm_by_polarisation": {"along a": 3.62, "along b": 3.43, "along c": 3.77}, "birefringence_at_long_wavelengths": 0.405, "birefringence_at_589_nm": 0.334, "abbe_number": null, "onset_of_direct_absorption_at_1_per_μm_eV": 1.33, "onset_above_band_gap_eV": 0.38, "onset_of_direct_absorption_at_10_per_μm_eV": 1.84, "direct_absorption_at_589_nm_per_μm": 8.0, "efficiency_of_an_ideal_solar_cell_0.5_μm_thick_by_direct_absorption_percent": 21.8}, "ground_state": {"method": "r²SCAN+rVV10", "program": "dft", "energy_above_hull_meV_per_atom": 49, "magnetic_order": "none"}, "notes_on_the_results": {"notes": ["Every transition is moved up by 0.54 eV, which makes the least direct gap 1.02 eV, as in HSE06. The band gap in HSE06 is 0.94 eV, and without phonons nothing is absorbed between the two.", "The transition across r²SCAN+rVV10's least direct gap, at the zone-boundary point k = (0, 1, 0), is forbidden or nearly so: its Kane energy 2|p|²/m is under 0.01 eV. The first transition at that point whose mean Kane energy is 1 eV or more lies 1.36 eV higher.", "Direct absorption that is under 1 per μm, but can still matter in a thick piece, begins at the least direct gap of 1.02 eV.", "Some polarisation reaches 1 per μm at 1.17 eV, and at 1.60 eV all of them do, a spread of 0.43 eV. By axis, it is first reached at 1.49 eV along a, 1.60 eV along b and 1.17 eV along c.", "Up to 8 eV, the mean ε₂, smoothed, has peaks of 3.6 at 1.9 eV, 14 at 3.7 eV and 11 at 5.6 eV.", "Light of 589 nm lies above the direct gap, so the index there is the real part of a complex one, which we haven't tested and which can change fast with the wavelength. The mean index rises by 0.0975 from 656 to 486 nm, for an Abbe number of 26.8, which doesn't count, since the crystal absorbs at or near those wavelengths.", "Sunlight (AM1.5G) offers 51.2 mA/cm² above the band gap of 0.94 eV, of which a film 500 nm thick on a mirror, with no reflection at its front, absorbs 36.6 by direct transitions. With only the radiative loss of a perfect absorber with that gap, a film's efficiency would be 21.8%. That is as uncertain as the absorption near the edge.", "The shift exceeds the gap that it corrects, so the strength of the absorption near the edge is uncertain. Local fields would lower the index and the absorption most for light polarised perpendicular to its layers. In our tests on four layered semiconductors, that index less the one within the layers was 0.2 to 0.6 too high, so a large birefringence may be half the real one, and a small one many times too small or of the wrong sign.", "The onsets share the error of HSE06's gap. In our tests on 27 semiconductors to which it gave under 1 eV, HSE06 missed the measured gap by 0.2 eV on average.", "The remaining notes are on the crystal's structure and ground state.", "In r²SCAN+rVV10, a gap as narrow as this crystal's is often half the real one, or less."]}, "run_times": {"this_property": ["HSE06 single point with band energies (12 atoms, 81 k-points, bands at 4 k-points): 2.4 min on 16 vCPUs (Intel Xeon).", "HSE06 single point (12 atoms, 81 k-points): 3.0 min on 16 vCPUs (AMD EPYC).", "r²SCAN+rVV10 single point with independent-particle optics, 2 runs (12 atoms, 120 k-points): 68 s (1 k-point for the optics, 26 empty bands) and 19 min (62 empty bands) on 4 vCPUs (AMD EPYC).", "Together these used 2.8 vCPU-hours."]}}